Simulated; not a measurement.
{"formula": "V3Mn4Al", "space_group": "Pmmm", "property": "orbital make-up of the electronic states", "method": {"name": "r²SCAN, with Löwdin's projections of the states", "program": "our DFT code", "known_error": "In our tests on 61 crystals, our DFT code and VASP agreed within 0.05 eV on a centre and 1 point on a share nine times in ten, but another choice of orbitals often changes a share by 10 to 60% of itself, and typically moves a centre by 0.1 eV, or by 0.3 for an early metal's d and 0.7 for a metal's p."}, "notes": ["Our DFT code projects the states on free atoms' orbitals, made orthogonal by Löwdin's method, and our own script averages over energy, so counts and shares are approximate.", "A shell's centre is the mean energy of the middle 80% of its filled states, over all its element's atoms, and its marks are the means around their 10% and 90% points. Its count includes its share of the bonds, so a formally empty shell has one too.", "Energies are from the Fermi level, and states are counted down to −12 eV, or −17 for V 3d and Al 3p. A shell may have gaps between its marks, so its centre is a mean and needn't be a level. Weight in a distant band can pull a mark far out, and the centre too.", "Densities of states are of both spins, and are converged to about 5%, except beside narrow peaks and in dips. Those at the Fermi level are averaged over about 0.1 eV, so beside a steep edge they take in its tail.", "The rest of the states lies in shells that aren't named, such as most elements' outer s, or in no orbital, as between the atoms. Most metals' empty p shells aren't projected on, so their neighbours' counts and shares take in part of that weight.", "The remaining notes are on the crystal's structure and ground state.", "r²SCAN can give a metal moments that are too large, or that the real one lacks, and can choose the wrong order.", "r²SCAN's large moments on V made several metals' volumes over 5% too large in our tests."], "structure": {"cell": {"a": 3.02, "b": 4.239, "c": 8.474}, "sites": [["V", "1a", 0, 0, 0], ["V", "2r", 0, 0.5, 0.2563], ["Mn", "1f", 0.5, 0.5, 0], ["Mn", "1h", 0.5, 0.5, 0.5], ["Mn", "2s", 0.5, 0, 0.2456], ["Al", "1c", 0, 0, 0.5]], "relaxed_in": "r²SCAN", "starting_structure": "a calculated one from the Alexandria database"}, "values": {"filled_shells": {"V 3d": {"electrons_per_atom": 3.9, "centre_eV": -1.89, "lower_mark_eV": -3.6, "upper_mark_eV": -0.6}, "Mn 3d": {"electrons_per_atom": 5.8, "centre_eV": -2.54, "lower_mark_eV": -3.8, "upper_mark_eV": -1.0}, "Al 3p": {"electrons_per_atom": 2.7, "centre_eV": -3.34, "lower_mark_eV": -6.3, "upper_mark_eV": -0.8}}, "states_at_the_fermi_level_per_eV_per_atom": 0.35, "mean_states_per_eV_per_atom_in_ranges_from_the_fermi_level": {"−1.5 to 0 eV": 0.89, "−0.3 to 0 eV": 0.55, "0 to 0.3 eV": 0.31, "0 to 1.5 eV": 0.67}, "shares_at_the_fermi_level_percent": {"Mn 3d": 35, "V 3d": 34, "Al 3p": 8, "the rest": 23}, "states_at_the_fermi_level_per_eV_per_atom_of_its_element": {"V 3d": 0.32, "Mn 3d": 0.25, "Al 3p": 0.24}}, "ground_state": {"method": "r²SCAN", "program": "our DFT code", "energy_above_hull_meV_per_atom": 8, "magnetic_order": "ferrimagnetic"}, "notes_on_the_results": {"notes": ["Within 1.5 eV of the Fermi level the density of states, per eV and atom and averaged over about 0.1 eV, is highest (1.37) at the upper end of that range. Within 1.5 eV of the Fermi level it is lowest (0.30) at +0.15 eV."]}, "run_times": {"this_property": ["Our DFT code, r²SCAN single point with density of states (8 atoms, 540 k-points, 2,816-point k-mesh for the density of states, spin-polarised): 52 s on 16 vCPUs (AMD EPYC)."]}}